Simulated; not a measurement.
{"formula": "EuF2", "space_group": "Fm-3m", "property": "a calculation that gave no result", "of": "the electronic and static permittivities, Born charges and optical vibrations at Γ", "method": {"name": "the dielectric response, starting from the crystal as relaxed in HSE06", "program": "our DFT code", "in_general": "Perturbation theory gives the electronic permittivity and, except in most magnets, the Born charges. Where it can't take the ground state's functional, another stands in. Harmonic vibrations give the ions' part. Against measurements, r²SCAN's electronic permittivity was typically 5% off (HSE06's 2%), at worst 31% high or 66% low, and the top frequency 3%. Across 120 crystals, r²SCAN's static permittivity was typically 4% off below 20, and 21% above. Our DFT code gives the electrons' response and force constants. A repeat uses VASP. Our own scripts take slopes where runs give only forces or Berry phases, impose symmetry and sum rules, find the modes, and apply Gonze and Lee's formulas."}, "notes": ["Its times may leave out other runs that it had begun."], "structure": {"cell": {"a": 5.859}, "sites": [["Eu", "4a", 0, 0, 0], ["F", "8c", 0.25, 0.25, 0.25]], "relaxed_in": "HSE06", "starting_structure": "a measured one from the Crystallography Open Database"}, "notes_on_the_results": {"notes": ["The electrons, or their response, did not reach self-consistency."]}, "run_times": {"this_calculation": ["Our DFT code, HSE06 single point (6 atoms, 72 k-points, spin-polarised): 27 s on 16 vCPUs (Intel Xeon).", "Our DFT code, HSE06 DFPT permittivity and Born charges with their ground state, with its SCF unconverged, 2 runs (6 atoms, 72 k-points, spin-polarised): 13 to 25 s each on 16 vCPUs (Intel Xeon).", "Together these used 17 vCPU-minutes."]}}